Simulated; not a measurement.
{"formula": "Sc4Ga2Al5", "space_group": "P2/m", "property": "Bader charges", "method": {"name": "r²SCAN, with Bader's analysis of the density", "program": "our DFT code", "known_error": "In our tests on over 100 crystals, our DFT code's and VASP's mean charges of an element differed by 0.01 e in the median, and by about 0.3 e at most, in perchlorates, where our DFT code's match a calculation with all the electrons."}, "notes": ["Sites are numbered by element in the order of the structure's list, and are given only where an element's atoms differ by 0.05 e or more.", "A Bader charge is not an oxidation state: in a salt it's usually smaller, and in an alloy it also counts how the atoms share the space.", "Our own script averages the atoms' charges, and gives any maximum of the density on a bond between two like atoms of a non-metal or metalloid to those atoms.", "Electrons between the atoms, as in an electride, count as an atom's unless the density has a maximum there."], "structure": {"cell": {"a": 7.094, "b": 3.143, "c": 9.179, "beta": 94.39}, "sites": [["Sc", "2m", 0.2235, 0, 0.5568], ["Sc", "2m", 0.3325, 0, 0.1149], ["Ga", "2n", 0.4387, 0.5, 0.365], ["Al", "1b", 0, 0.5, 0], ["Al", "2n", 0.0628, 0.5, 0.2967], ["Al", "2n", 0.3051, 0.5, 0.835]], "relaxed_in": "r²SCAN", "starting_structure": "a calculated one from the Alexandria database"}, "values": {"mean_charges_e": {"Sc": 1.36, "Ga": -1.39, "Al": -0.53}, "charges_of_unlike_sites_e": {"Al1": -0.7, "Al2": -0.45, "Al3": -0.52}, "mean_basin_volumes_Å3": {"Sc": 12.2, "Ga": 23.2, "Al": 21.8}}, "ground_state": {"method": "r²SCAN", "program": "our DFT code", "energy_above_hull_meV_per_atom": 103, "magnetic_order": "none"}, "run_times": {"this_property": ["Our DFT code, r²SCAN single point with Bader charges (11 atoms, 440 k-points): 11 s on 16 vCPUs (AMD EPYC)."]}}